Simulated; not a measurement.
{"formula": "YbAu4", "space_group": "I4/m", "property": "electric field gradients and quadrupole couplings", "method": {"name": "r²SCAN", "program": "dft", "known_error": "These runs use the DFT code's usual PAW data, as the ground state did."}, "notes": ["The gradients are for atoms at rest. Vzz is the tensor's principal value of largest size. A coupling is the size of eQVzz/h, for the isotope's tabulated quadrupole moment Q (Stone, IAEA, INDC(NDS)-0833, 2021).", "Spin–orbit coupling is left out, which can move the gradients at and beside Yb and Au. In our tests it moved some heavy elements' by next to nothing, and Bi's in Bi₂Se₃ by over half.", "The gradients are those of the magnetic state, whose order, uneven filling of the orbitals or slight distortion can give a site a gradient or an asymmetry that the structure's symmetry forbids. Where it makes a site's atoms differ, the largest is given. An NQR line leaves out the hyperfine field of that order, which would split it.", "The remaining notes are on the crystal's structure and ground state.", "r²SCAN binds trivalent Yb too weakly, by about 0.6 eV for each Yb atom beyond its usual error, and divalent YbCl₂ by 0.4, in our tests against measurement. It also puts Yb's filled 4f levels too high, which narrows the gap of a compound of divalent Yb or closes it."], "caution": "The crystal's structure or ground state is in some doubt; see the notes after the results.", "values": {"sites": {"Yb": {"Vzz_1e21_V_per_m2": null}, "Au": {"Vzz_1e21_V_per_m2": -7.5, "asymmetry": 0.47, "Vzz_axis": "at right angles to c", "isotope": "197Au", "quadrupole_coupling_size_MHz": 99.1, "highest_NQR_line_MHz": 51.4}}}, "structure": {"cell": {"a": 6.684, "c": 4.267}, "sites": [["Yb", "2a", 0, 0, 0], ["Au", "8h", 0.1981, 0.4064, 0]], "relaxed_in": "r²SCAN", "starting_structure": "a measured one from the Crystallography Open Database"}, "ground_state": {"method": "r²SCAN", "program": "dft", "energy_above_hull_meV_per_atom": 1, "magnetic_order": "antiferromagnetic"}, "notes_on_the_results": {"notes": ["In 10²¹ V/m², Vzz comes out as −4.7 (asymmetry 0.03) at Yb. That isn't given as a value, since the f shell may be partly filled, and this calculation can't be relied on for which of its orbitals are filled.", "By Löwdin's projections in the DFT code, Au's d orbitals hold 9.71 electrons, and dxy + dx²−y² − (dxz + dyz)/2 − dz² is −0.01, with z along the axis of Vzz. These counts move charge from anions to cations, so they compare only between sites with like neighbours, and to about 0.03 electron. A positive imbalance makes Vzz more positive, but uneven p orbitals, which aren't counted, often outweigh it.", "The gradient at Au is less sure than the known error says. Those of linear gold(I) were 11 to 38% too small, and those of square-planar gold(III) up to 1.9 mm/s off, most of all where the measured one is near zero.", "The remaining notes are on the crystal's structure and ground state.", "Its volume ends 5% larger than in the measured structure from which it began, which is beyond the usual error.", "DFT often gives a metal weak moments that the real one lacks, so this one's may not be real.", "Spin–orbit coupling takes the ground state's largest spin moment from 0.34 to 0.21 μB."]}, "run_times": {"this_property": ["r²SCAN single point with electric field gradients (10 atoms, 2,160 k-points, spin-polarised): 18 min on 60 vCPUs (Intel Xeon).", "r²SCAN single point with electric field gradients on a coarser k-mesh as a check (10 atoms, 1,056 k-points, spin-polarised): 13 min on 16 vCPUs (Intel Xeon).", "r²SCAN single point, with its SCF unconverged (10 atoms, 720 k-points, spin-polarised): 7.8 min on 16 vCPUs (AMD EPYC).", "r²SCAN single point (10 atoms, 720 k-points, spin-polarised): 2.3 h on 32 vCPUs (Intel Xeon).", "Together these used 97 vCPU-hours."]}}